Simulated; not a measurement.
{"formula": "Ba2MnRhO6", "space_group": "Fm-3m", "property": "magnetic ordering temperature, exchange couplings and magnons", "method": {"name": "r²SCAN linear response, with a classical Monte Carlo", "program": "The DFT code and UppASD 6.0.2"}, "notes": ["The spins are turned slightly, with all the electrons free to relax, and the energy is mapped on E = −Σ J e·e over pairs of unit vectors, so a positive J favours parallel spins.", "The response leaves out the U with which the crystal was relaxed.", "The Curie–Weiss temperature is much rougher than an ordering temperature, and can have the wrong sign where couplings compete.", "A coupling's neighbours are the number of such pairs that an atom of its first site has, on average.", "The remaining notes are on the crystal's structure and ground state.", "r²SCAN+U can choose the wrong magnetic order, or give one to a crystal that really has none."], "caution": "Some of these results are doubtful; see the notes after them.", "values": {"curie_temperature_K": 529, "mean_field_temperature_K": 611, "curie_weiss_temperature_K": 611, "model_keeps_the_order": true, "magnon_bandwidth_meV": 86, "spin_wave_stiffness_meV_Å2": 476, "exchange_stiffness_pJ_per_m": 8.0, "mean_spins_with_what_they_induce_μB": {"Mn": 5.31}, "chief_couplings": [{"pair": "Mn–Mn", "distance_Å": 5.65, "neighbours": 12, "J_meV": 6.9}, {"pair": "Mn–Mn", "distance_Å": 7.99, "neighbours": 6, "J_meV": 12.2}, {"pair": "Mn–Mn", "distance_Å": 9.78, "neighbours": 24, "J_meV": 0.08}]}, "structure": {"cell": {"a": 7.988}, "sites": [["Ba", "8c", 0.25, 0.25, 0.25], ["Mn", "4a", 0, 0, 0], ["Rh", "4b", 0.5, 0.5, 0.5], ["O", "24e", 0.2492, 0, 0]], "relaxed_in": "r²SCAN+U (U = 1.7 eV on Mn)", "starting_structure": "a calculated one from the Alexandria database"}, "ground_state": {"method": "r²SCAN+U", "program": "dft", "energy_above_hull_meV_per_atom": 109, "magnetic_order": "ferromagnetic"}, "notes_on_the_results": {"notes": ["An oxide or a halide without a gap is often a false metal, whose couplings can be far from the real crystal's.", "In this calculation it is a metal. The moments on Rh (1.08 μB) and O (0.17 μB) count as induced, and not as spins. Induced moments are by Hirshfeld's partitioning.", "All of one atom's couplings add up to: Mn +158 meV. The model fades them out between 12 and 24 Å, and each sum is of the faded ones, though the chief couplings are given whole.", "In the model this order is stable against every small turn, so no spiral, canting or other order lies lower.", "The magnons are from linear spin-wave theory without anisotropy. The higher magnons would be broadened by the electrons' spin flips.", "The response is on a k-mesh of 729 points, with a smearing of 0.1 eV.", "A metal's distant couplings converge slowly. In our test on 142 metals of up to 16 atoms, by the force theorem, a k-mesh 1.5 times as fine, with the couplings faded out by 36 Å, changed the mean-field temperature by a median 1%. It changed those stiffnesses and magnon speeds that we would give as values by a median 3%, and one in ten by over 14%, and it reversed the order's stability against small turns in 9 of the metals.", "The remaining notes are on the crystal's structure and ground state.", "The crystal comes out as a metal with its U, which suits insulators: a U favours moments, and an order of charges or orbitals that would open a gap can be missed.", "The ground state leaves out spin–orbit coupling, which is strong on Rh, and can change or remove the moments, and with them the order and any gap."]}, "run_times": {"this_property": ["r²SCAN single point (10 atoms, 5×5×5 k-mesh, spin-polarised, light settings): 12 s on 4 vCPUs (Intel Xeon).", "r²SCAN single point with exchange couplings (10 atoms, 9×9×9 k-mesh, spin-polarised): 10 min on 4 vCPUs (Intel Xeon).", "UppASD, classical Heisenberg Monte Carlo temperature scan with the model's ground state and spin waves (1 spin and 229 couplings per cell, supercells of some thousands of spins): 4.9 min on 2 vCPUs (AMD EPYC).", "Together these used 52 vCPU-minutes."]}}